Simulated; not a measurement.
{"formula": "Y3Mg4Rh4", "space_group": "Immm", "property": "relaxed structure and formation energy", "method": {"name": "r²SCAN", "program": "dft", "known_error": "On alloys and other crystals with few anions or none in our tests, it missed measured formation enthalpies by 0.05 eV per atom and volumes by 1.5% on average. Its competing phases and elements may have used any of our builds. Put on one zero, their energies agreed within 0.13 meV per atom in nine of ten, but about one magnetic run in fifty ended in another state."}, "notes": ["A learned potential took the relaxation's first steps, and DFT finished it. No distortion of lower symmetry was looked for, except any that an order of spins or orbitals brings, so the crystal may be unstable against one.", "The hull is built from a list of measured and predicted phases of these elements, in the same method. Most of those were relaxed by a learned potential and then loosely by DFT, which in a few left the potential's cell as it was.", "In our tests the cohesive energies of 22 transition metals missed by 0.4 eV per atom on average, and a compound carries its elements' errors in proportion.", "The states at the Fermi level are averaged over about 0.1 eV.", "A label such as Y1 counts that element's sites, in the structure's order.", "The formation energy is relative to hcp Y (ferromagnetic in r²SCAN, unlike the real metal; the moments lower that metal by about 40 meV per Y atom), hcp Mg and fcc Rh.", "Our list of phases has no other structure of this formula, so none was compared."], "values": {"formation_energy_eV_per_atom": -0.56, "energy_above_hull_meV_per_atom": 80, "cohesive_energy_eV_per_atom": 4.28, "band_gap_eV": 0.0, "states_at_fermi_level_per_eV_per_atom": 0.38, "unenhanced_sommerfeld_coefficient_mJ_per_K2_per_mol_of_atoms": 0.9, "density_g_per_cm3": 5.85, "volume_Å3_per_atom": 20.01, "magnetic_order": "none", "dimensions_of_bonding": 3, "is_polar": false, "nearest_neighbours_Å": {"Mg–Rh": 2.63, "Y–Rh": 2.85}, "neighbours": {"Y1": "6 Rh (4 at 3.08 and 2 at 3.49 Å) and 8 Mg at 3.49 Å", "Y2": "6 Rh (2 at 2.85 and 4 at 2.96 Å), 4 Mg at 3.24 Å and 1 Y at 3.26 Å", "Mg": "4 Rh (2 at 2.63, 1 at 2.66 and 1 at 2.75 Å), 3 Mg (1 at 2.98 and 2 at 3.10 Å) and 5 Y (2 at 3.24, 1 at 3.43 and 2 at 3.49 Å)", "Rh1": "2 Mg at 2.66 Å (140° apart), 6 Y (4 at 2.96 and 2 at 3.08 Å) and 1 Rh at 3.10 Å", "Rh2": "6 Mg (4 at 2.63 and 2 at 2.75 Å) and 3 Y (2 at 2.85 and 1 at 3.49 Å)"}, "lowest_mixture_of_other_formulas": [{"formula": "YMgRh", "space_group": "Pnma", "share_of_atoms": 0.614, "formation_energy_eV_per_atom": -0.664, "structure_is_by_analogy": true}, {"formula": "Mg2Rh", "space_group": "I4/mmm", "share_of_atoms": 0.204, "formation_energy_eV_per_atom": -0.429, "structure_is_from": "the Materials Project"}, {"formula": "Y3MgRh4", "space_group": "R-3m", "share_of_atoms": 0.182, "formation_energy_eV_per_atom": -0.796, "structure_is_from": "Alexandria"}], "energy_above_that_mixture_meV_per_atom": 80}, "structure": {"cell": {"a": 3.857, "b": 7.903, "c": 14.445}, "sites": [["Y", "2a", 0, 0, 0], ["Y", "4j", 0.5, 0, 0.387], ["Mg", "8l", 0, 0.3114, 0.3269], ["Rh", "4h", 0, 0.1958, 0.5], ["Rh", "4i", 0, 0, 0.2418]], "relaxed_in": "r²SCAN", "before_relaxation": {"source": "a calculated one from the Alexandria database", "space_group": "Immm", "cell": {"a": 3.795, "b": 7.996, "c": 14.789}, "sites": [["Y", "2a", 0, 0, 0], ["Y", "4j", 0.5, 0, 0.3888], ["Mg", "8l", 0, 0.3112, 0.3275], ["Rh", "4h", 0, 0.2025, 0.5], ["Rh", "4i", 0, 0, 0.2445]]}}, "notes_on_the_results": {"notes": ["No lower state came from starting with parallel spins."]}, "run_times": {"relaxation_and_ground_state": ["The learned potential PET-MAD, first guess at the structure, which DFT may not use (11 atoms): 9 s on 4 vCPUs (AMD EPYC).", "r²SCAN single point, 5 runs (11 atoms): from 5 s (135 k-points, light settings) to 26 s (400 k-points) on 4 vCPUs, summing to 85 s.", "r²SCAN relaxation (11 atoms, 192 k-points, 5 steps): 11 s on 16 vCPUs (AMD EPYC).", "r²SCAN single point with band energies (11 atoms, 225 k-points, bands at 193 k-points): 12 s on 16 vCPUs (AMD EPYC).", "Together these used 12 vCPU-minutes."]}}